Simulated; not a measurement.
{"formula": "Zr4Bi2Sb", "space_group": "I-42d", "property": "optical response and colour of a metal", "method": {"name": "r²SCAN", "program": "dft", "known_error": "In our tests on 21 metals, its reflectance near 633 nm missed the measured one by 4 percentage points in the median, but by 19 to 28 in copper, TiN and AuAl₂, and in an earlier test by 38 in VN."}, "notes": ["The spectrum is that of independent particles, without local fields or spin–orbit coupling. The free electrons' damping isn't calculated, but taken as 0.1 eV. The transitions between bands are smeared by 0.1 eV, and their lifetimes, which would smooth peaks and dips, are left out.", "A reflectance is a flat surface's at normal incidence, and the colour is that of its mirror reflection in daylight. They and ε are means over polarisations. The film is free-standing and has that mean ε, and the sunlight is AM1.5G. The sphere is far smaller than the wavelength, and a value for a range is a mean over photon energy. The dip is the lowest clear local minimum from 390 to 750 nm, and its place is only rough.", "The lowest plasmon is taken as the first energy at which ε₁ rises through zero with an ε₂ under 2, or under 5 if that zero is sharp. The strongest peak of energy loss can lie far higher. Over 8 eV ε₁ often grazes zero, so the plasmon can be many eV wide, and another zero could have counted. Its energy hasn't been tested against measurement."], "structure": {"cell": {"a": 8.752, "c": 8.793}, "sites": [["Zr", "16e", 0.0778, 0.1765, 0.2892], ["Bi", "8d", 0.3805, 0.25, 0.125], ["Sb", "4a", 0, 0, 0]], "relaxed_in": "r²SCAN", "starting_structure": "a calculated one from the Alexandria database"}, "values": {"unscreened_plasma_energy_of_free_electrons_eV": 2.19, "least_unscreened_plasma_energy_over_polarisations_eV": 2.05, "polarisation_of_plasmon_and_onset": "along c", "lowest_plasmon_eV": 16.76, "interband_onset_eV": null, "reflectance_percent": {"450 nm": 41, "550 nm": 44, "633 nm": 45, "650 nm": 46}, "permittivity_at_633_nm": {"ε1": 2.4, "ε2": 14}, "dip_in_reflectance": {"wavelength_nm": 430, "reflectance_percent": 40}, "interband_ε2": {"0.5 eV": 77, "0.75 eV": 48, "1 eV": 27, "1.25 eV": 23, "1.5 eV": 20, "2 eV": 13, "3 eV": 12, "5 eV": 11}, "colour_CIELAB": {"L*": 72, "a*": 0, "b*": 3, "C*": 3}, "sunlight_absorbed_by_an_opaque_piece_percent": 48, "daylight_through_a_10_nm_film_percent": 32, "width_of_hyperbolic_range_eV": 0.0, "absorption_of_a_small_sphere_in_water_um2_per_um3": {"400 to 700 nm": 15, "700 to 1350 nm": 6.5}, "mean_interband_ε2_from_800_to_2500_nm": 36}, "ground_state": {"method": "r²SCAN", "program": "dft", "energy_above_hull_meV_per_atom": 50, "magnetic_order": "none"}, "notes_on_the_results": {"notes": ["The free electrons' plasma energy is 2.19 eV (2.1 across c and 2.4 along c). The plasmon is given for light polarised along c, where the crystal conducts best. That polarisation's ε₁ first rises through zero at 1.34 eV, but with an ε₂ of 21 that is too damped to count as a plasmon. The lowest zero that is sharp, or has little loss, is the plasmon at 16.76 eV.", "For light polarised along c, the ε₂ of the transitions between bands is already over 1 at 0.3 eV, the lowest energy that is looked at, so no onset is given. A clear window, in which it stays under 1 just above the plasmon, is looked for only where the plasmon lies under 5 eV.", "The absorption of a small sphere of it in water has no strong, clear peak between 0.5 and 5 eV, but rises to 47 μm² per μm³ by 5 eV. The sphere's plasmon needs ε₁ near −3.5 and a small ε₂.", "From 1.64 eV to 1.84 eV, ε₁ is negative for one polarisation and positive for another. But to count as hyperbolic it has to be larger in size than ε₂ in both, and no such range is 0.05 eV wide. Within that stretch it comes nearest at 1.72 eV, where ε is −0.57 + 18i across c and 0.77 + 17i along c."]}, "run_times": {"this_property": ["r²SCAN single point with independent-particle optics (14 atoms, 192 k-points, 48-point k-mesh for the optics, 228 bands, k·p interpolation between the k-points): 4.2 min on 4 vCPUs (Intel Xeon)."]}}